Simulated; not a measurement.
{"formula": "NaSb", "space_group": "P2_1/c", "property": "the band gap in the modified Becke–Johnson potential, a semilocal stand-in for a hybrid", "method": {"name": "the mBJ potential, starting from the crystal as relaxed in r²SCAN+rVV10", "program": "VASP 6.6.1", "run_in": "mBJ", "in_general": "Tran and Blaha's potential (2009) is made for gaps. It is self-consistent on the ground state's structure and magnetic order, without spin–orbit coupling. In our tests against measured gaps, it erred by 0.2 eV without bias for 29 common s–p semiconductors, where r²SCAN was 0.55 too low. mBJ averaged 0.7 too low for wide-gap insulators, 0.4 for empty d shells and 1.3 for copper(I). Open d shells can be far off. VASP gives the potential and its levels, and our own scripts find the band edges.", "caveats": ["The authors of mBJ fitted its two parameters to the measured band gaps of 23 solids, and this crystal may have been among them."]}, "structure": {"cell": {"a": 6.731, "b": 6.299, "c": 12.37, "beta": 117.12}, "sites": [["Na", "4e", 0.23, 0.0999, 0.3263], ["Na", "4e", 0.233, 0.6625, 0.5404], ["Sb", "4e", 0.2911, 0.1617, 0.6036], ["Sb", "4e", 0.3049, 0.598, 0.2966]], "relaxed_in": "r²SCAN+rVV10", "starting_structure": "a measured one from the Crystallography Open Database"}, "values": {"band_gap_in_mBJ_in_eV": 0.89, "excess_of_the_least_direct_gap_over_the_band_gap_in_mBJ_in_eV": 0.11}, "notes_on_the_results": {"notes": ["Band gap in mBJ, by VASP, on the structure that r²SCAN+rVV10 gave: 0.89 eV, indirect, from a point near k = (0.49, 0.38, 0.02) to a point near k = (0.26, 0, −0.06). The least direct gap is 1.00 eV, at a point near k = (0.24, 0, 0.04). Here k is in the reciprocal axes of the conventional cell.", "The potential's strength c, which follows from the cell's mean of |∇ρ|/ρ, is 1.20. Becke and Johnson's own potential has c = 1.", "Band gap in r²SCAN+rVV10 itself, by our DFT code in the ground state: 0.69 eV, indirect, from a point near k = (0.45, 0.39, 0.03) to a point near k = (0.26, 0, −0.06)."]}, "run_times": {"this_calculation": ["VASP, mBJ ground state and band-edge search (16 atoms, 48 k-points): 5.6 min on 16 vCPUs (AMD EPYC)."]}}